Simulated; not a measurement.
{"formula": "Cs2YPuS4", "space_group": "P2/m", "property": "band gap", "method": {"name": "HSE06, without phonons or spin–orbit coupling", "program": "dft", "known_error": "We have no test on such magnets, and in our tests on four magnetic dioxides of actinides HSE06 missed the measured gap by 0.3 eV on average."}, "notes": ["The least direct gap is taken within one spin.", "Spin–orbit coupling, which is left out, splits a partly filled f shell, and may change this gap markedly.", "Coordinates of k are in the reciprocal axes of the conventional cell.", "The remaining notes are on the crystal's structure and ground state.", "A partly filled 5f shell has several states in r²SCAN, and a calculation can end in one that is up to 0.1 eV per atom above the lowest, with another gap and another ranking of the magnetic orders.", "r²SCAN puts the filled 5f levels of plutonium too high and the empty ones too low, so the real gap may be much wider than r²SCAN's.", "r²SCAN+rVV10 can choose the wrong magnetic order, or give one to a crystal that really has none."], "caution": "The crystal's structure or ground state is in some doubt; see the notes after the results.", "values": {"band_gap_eV": 1.88, "gap_type": "indirect, but nearly direct", "valence_top_at": "Γ", "conduction_bottom_at": "zone-boundary point k = (0.5, 0.5, −0.5)", "least_direct_gap_eV": 1.9, "least_direct_gap_at": "Γ", "band_gap_with_spin_orbit_eV": null}, "structure": {"cell": {"a": 7.117, "b": 4.131, "c": 8.35, "beta": 106.52}, "sites": [["Cs", "1a", 0, 0, 0], ["Cs", "1e", 0.5, 0.5, 0], ["Y", "1f", 0, 0.5, 0.5], ["Pu", "1g", 0.5, 0, 0.5], ["S", "2m", 0.2233, 0, 0.6833], ["S", "2n", 0.2676, 0.5, 0.3161]], "relaxed_in": "r²SCAN+rVV10", "starting_structure": "a calculated one from the Alexandria database"}, "ground_state": {"method": "r²SCAN+rVV10", "program": "dft", "energy_above_hull_meV_per_atom": 3, "band_gap_eV": 0.69, "band_gap_with_spin_orbit_eV": 0.62, "magnetic_order": "ferromagnetic", "kind_of_order_is_decided_in_this_method": false}, "notes_on_the_results": {"notes": ["Both edges belong to the majority spin.", "HSE06 with spin–orbit coupling isn't set up here for magnets. The change that the coupling makes in r²SCAN+rVV10 would leave a gap of 1.81 eV, but what it does to this partly filled shell there needn't hold in HSE06.", "The remaining notes are on the crystal's structure and ground state.", "The ground state's moments on plutonium are the spins alone, without the orbital moments that spin–orbit coupling brings. The real moments on plutonium, and their order, may be quite different, or they may vanish.", "The magnetic order is undecided, since the lowest states are too close to rank with confidence."]}, "run_times": {"this_property": ["HSE06 single point with band energies, 2 runs (8 atoms, 45 k-points, bands at 9 k-points, spin-polarised): 6.5 to 6.9 min each on 16 vCPUs (Intel Xeon).", "PBEsol+U single point, 2 runs (8 atoms, 12 k-points, spin-polarised): 10 to 15 s each on 4 vCPUs (Intel Xeon).", "PBEsol+U search for the lowest filling of the orbitals (8 atoms, 12 k-points, spin-polarised, light settings): 30 s on 4 vCPUs (Intel Xeon).", "Together these used 3.6 vCPU-hours."]}}